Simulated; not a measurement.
{"series": "Selective deposition: a layer of each inhibitor on Ru(0001), with a quarter layer of O in hcp hollows (2×2)", "what_changes": "the inhibitor", "about": "These values are gathered from the members' own records, and the series may have further members that aren't given here. A pair of members is compared in the methods that have both. The methods disagree on it if two put it in opposite orders, each by more than any stated margin, and it's otherwise too close to tell if one is within that margin. Signs are counted likewise. A percentage is null where the mean size is within the margin. Agreement between methods doesn't show that they're right.", "quantities": [{"quantity": "the energy of adding the first molecule, in eV", "methods_and_checks": ["Plane-wave PAW DFT on slabs in the DFT code, with no zero-point terms. Learned potentials proposed the packings, r²SCAN+rVV10 relaxed them, and any other method is a single point on those. Each energy is that of its own equation, and the full layer is by our own criterion. A lower packing may exist. This method's transition states missed our check against measurements: r²SCAN+rVV10 put 18 of 19, mostly of small molecules on silicon and metals, lower against the gas than experiments do, and was off by 0.38 eV on average (76% of their mean size, or 3.7 decades in a rate at 250 °C), and rev-vdW-DF2 by 0.30 eV (59%). A second check judged r²SCAN+rVV10's mean errors by pass marks that we fixed beforehand. Its measurements are mostly of small molecules, and its desorptions mostly of weakly bound ones, near 200 K. The 55 free-energy barriers to desorption from metals were 22% off, mostly too high, which passes, but is no better than guessing one value for all (rev-vdW-DF2 was 30% off, mostly too low, and misses). Without Au and Ag r²SCAN+rVV10's error is 32%, which would miss. The 31 on bare oxides and graphite were 18% off, which passes (rev-vdW-DF2 was 29% off, and misses). The 20 prefactors of desorption were 1.5 decades off, mostly too high, which only just passes, but is no better than guessing one value for all. The 16 free-energy barriers to a first reaction on metals were 26% off, mostly too low, which misses (rev-vdW-DF2 was 26% off, mostly too low, and misses). The 14 free-energy barriers to a layer's decomposition on metals were 51% off, mostly too high, which misses, and is no better than guessing one value for all (rev-vdW-DF2 was 50% off, and misses). The worst was four times too high, in a perfect layer that left its fragments no free site, and 3 more layers gave no value. The 10 chances that a precursor reacts at a collision were 4.2 decades off, too high in 8, which misses, and is no better than guessing one value for all (rev-vdW-DF2 was 4.0 decades off, too high in 8, and misses). About half of those references are our estimates from the dose that saturates a face, whereas the calculation is for its best site. The 12 chances that H₂ or CH₄ reacts at a collision with a metal were 1.6 decades off, too high in 12, which passes (rev-vdW-DF2 was 1.0 decades off, too high in 10, and passes). The 43 full layers' densities were 27% off, which misses. On metals the outcome was right for 42 of 43 molecules that react on heating, and 18 of 27 that leave whole, which misses. Another 5 of its slowest cases hadn't ended. No rate was checked for a precursor of Mo, Ru or Hf, on a native oxide, or for any precursor on a layer. The agreement is also counted without RPBE, for lack of a dispersion term. These are calculated steps on ideal slabs, and no forecast of whether or where a film grows, even where the methods agree. A rule that we built on such steps called 22 of 50 published cases of selective deposition rightly (44%), where always saying “no selectivity” gets 25."], "members": [{"member": "BuSH [butanethiol]", "note": "BuSH → C₄H₉S* + ½ H₂ (scission of its S–H bond on the face's metal atoms), up to 5.7 per nm².", "r²SCAN+rVV10": -2.21, "rev-vdW-DF2": -1.95, "optB88-vdW": -1.94, "RPBE": -0.53}, {"member": "SiMe₃(NMe₂) [(dimethylamino)trimethylsilane]", "note": "SiMe₃(NMe₂) → SiC₃H₉* + C₂H₆N*, up to 1.1 per nm².", "r²SCAN+rVV10": -2.33, "rev-vdW-DF2": -1.96, "optB88-vdW": -2.05, "RPBE": -0.1}, {"member": "aniline", "note": "aniline → C₆H₆N* + ½ H₂ (scission of its N–H bond at the face's O), up to 4.0 per nm².", "r²SCAN+rVV10": -1.16, "rev-vdW-DF2": -0.96, "optB88-vdW": -0.98, "RPBE": 0.44}], "agreement": {"margin": 0.03, "all methods but RPBE": {"on_each_member's_sign": {"agree": 3, "disagree": 0}, "on_each_pair's_order": {"agree": 2, "disagree": 0, "too_close_to_tell": 1}}, "all methods": {"on_each_member's_sign": {"agree": 2, "disagree": 1}, "on_each_pair's_order": {"agree": 2, "disagree": 1}}, "rev-vdW-DF2 against r²SCAN+rVV10": {"on_each_member's_sign": {"agree": 3, "disagree": 0}, "on_each_pair's_order": {"agree": 2, "disagree": 0, "too_close_to_tell": 1}, "mean_difference": 0.277, "mean_absolute_difference_as_percent_of_the_mean_size": 14.6, "mean_absolute_difference_in_changes_between_members_as_percent_of_their_mean_size": 14.5}, "optB88-vdW against r²SCAN+rVV10": {"on_each_member's_sign": {"agree": 3, "disagree": 0}, "on_each_pair's_order": {"agree": 3, "disagree": 0}, "mean_difference": 0.243, "mean_absolute_difference_as_percent_of_the_mean_size": 12.8, "mean_absolute_difference_in_changes_between_members_as_percent_of_their_mean_size": 8.5}, "RPBE against r²SCAN+rVV10": {"on_each_member's_sign": {"agree": 2, "disagree": 1}, "on_each_pair's_order": {"agree": 2, "disagree": 1}, "mean_difference": 1.84, "mean_absolute_difference_as_percent_of_the_mean_size": 96.7, "mean_absolute_difference_in_changes_between_members_as_percent_of_their_mean_size": 53.8}}}, {"quantity": "the mean energy of adding a molecule, up to the full layer, in eV", "methods_and_checks": ["Plane-wave PAW DFT on slabs in the DFT code, with no zero-point terms. Learned potentials proposed the packings, r²SCAN+rVV10 relaxed them, and any other method is a single point on those. Each energy is that of its own equation, and the full layer is by our own criterion. A lower packing may exist. This method's transition states missed our check against measurements: r²SCAN+rVV10 put 18 of 19, mostly of small molecules on silicon and metals, lower against the gas than experiments do, and was off by 0.38 eV on average (76% of their mean size, or 3.7 decades in a rate at 250 °C), and rev-vdW-DF2 by 0.30 eV (59%). A second check judged r²SCAN+rVV10's mean errors by pass marks that we fixed beforehand. Its measurements are mostly of small molecules, and its desorptions mostly of weakly bound ones, near 200 K. The 55 free-energy barriers to desorption from metals were 22% off, mostly too high, which passes, but is no better than guessing one value for all (rev-vdW-DF2 was 30% off, mostly too low, and misses). Without Au and Ag r²SCAN+rVV10's error is 32%, which would miss. The 31 on bare oxides and graphite were 18% off, which passes (rev-vdW-DF2 was 29% off, and misses). The 20 prefactors of desorption were 1.5 decades off, mostly too high, which only just passes, but is no better than guessing one value for all. The 16 free-energy barriers to a first reaction on metals were 26% off, mostly too low, which misses (rev-vdW-DF2 was 26% off, mostly too low, and misses). The 14 free-energy barriers to a layer's decomposition on metals were 51% off, mostly too high, which misses, and is no better than guessing one value for all (rev-vdW-DF2 was 50% off, and misses). The worst was four times too high, in a perfect layer that left its fragments no free site, and 3 more layers gave no value. The 10 chances that a precursor reacts at a collision were 4.2 decades off, too high in 8, which misses, and is no better than guessing one value for all (rev-vdW-DF2 was 4.0 decades off, too high in 8, and misses). About half of those references are our estimates from the dose that saturates a face, whereas the calculation is for its best site. The 12 chances that H₂ or CH₄ reacts at a collision with a metal were 1.6 decades off, too high in 12, which passes (rev-vdW-DF2 was 1.0 decades off, too high in 10, and passes). The 43 full layers' densities were 27% off, which misses. On metals the outcome was right for 42 of 43 molecules that react on heating, and 18 of 27 that leave whole, which misses. Another 5 of its slowest cases hadn't ended. No rate was checked for a precursor of Mo, Ru or Hf, on a native oxide, or for any precursor on a layer. The agreement is also counted without RPBE, for lack of a dispersion term. These are calculated steps on ideal slabs, and no forecast of whether or where a film grows, even where the methods agree. A rule that we built on such steps called 22 of 50 published cases of selective deposition rightly (44%), where always saying “no selectivity” gets 25."], "members": [{"member": "BuSH [butanethiol]", "note": "BuSH → C₄H₉S* + ½ H₂ (scission of its S–H bond on the face's metal atoms), up to 5.7 per nm².", "r²SCAN+rVV10": -1.79, "rev-vdW-DF2": -1.63, "optB88-vdW": -1.71}, {"member": "SiMe₃(NMe₂) [(dimethylamino)trimethylsilane]", "note": "SiMe₃(NMe₂) → SiC₃H₉* + C₂H₆N*, up to 1.1 per nm².", "r²SCAN+rVV10": -2.23, "rev-vdW-DF2": -1.9, "optB88-vdW": -2.02, "RPBE": 0.02}, {"member": "aniline", "note": "aniline → C₆H₆N* + ½ H₂ (scission of its N–H bond at the face's O), up to 4.0 per nm².", "r²SCAN+rVV10": -1.17, "rev-vdW-DF2": -0.98, "optB88-vdW": -1.07, "RPBE": 0.66}], "agreement": {"margin": 0.03, "all methods but RPBE": {"on_each_member's_sign": {"agree": 3, "disagree": 0}, "on_each_pair's_order": {"agree": 3, "disagree": 0}}, "all methods": {"on_each_member's_sign": {"agree": 1, "disagree": 1, "too_close_to_tell": 1}, "on_each_pair's_order": {"agree": 3, "disagree": 0}}, "rev-vdW-DF2 against r²SCAN+rVV10": {"on_each_member's_sign": {"agree": 3, "disagree": 0}, "on_each_pair's_order": {"agree": 3, "disagree": 0}, "mean_difference": 0.227, "mean_absolute_difference_as_percent_of_the_mean_size": 13.1, "mean_absolute_difference_in_changes_between_members_as_percent_of_their_mean_size": 16.0}, "optB88-vdW against r²SCAN+rVV10": {"on_each_member's_sign": {"agree": 3, "disagree": 0}, "on_each_pair's_order": {"agree": 3, "disagree": 0}, "mean_difference": 0.13, "mean_absolute_difference_as_percent_of_the_mean_size": 7.5, "mean_absolute_difference_in_changes_between_members_as_percent_of_their_mean_size": 12.3}, "RPBE against r²SCAN+rVV10": {"on_each_member's_sign": {"agree": 0, "disagree": 1, "too_close_to_tell": 1}, "on_each_pair's_order": {"agree": 1, "disagree": 0}, "mean_difference": 2.04, "mean_absolute_difference_as_percent_of_the_mean_size": 120.0, "mean_absolute_difference_in_changes_between_members_as_percent_of_their_mean_size": 39.6}}}]}